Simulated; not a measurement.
{"formula": "Y3SnN2", "space_group": "P6_3/mmc", "property": "band gap", "method": {"name": "HSE06, without phonons or spin–orbit coupling, but for the values that name the coupling", "program": "dft", "known_error": "In our tests HSE06 closed several narrow gaps, of up to 0.3 eV, and an optical one of 0.75 eV. A zero can also be false where the real crystal has a lower symmetry."}, "notes": ["The calculation keeps the crystal's symmetry, so it could miss a gap that needs orbitals or charges to order, or atoms to pair."], "values": {"band_gap_eV": 0.0, "band_gap_with_spin_orbit_eV": 0.0}, "structure": {"cell": {"a": 3.516, "c": 20.919}, "sites": [["Y", "2a", 0, 0, 0], ["Y", "4f", "1/3", "2/3", 0.1291], ["Sn", "2b", 0, 0, 0.25], ["N", "4f", "1/3", "2/3", 0.5695]], "relaxed_in": "r²SCAN", "starting_structure": "a calculated one from the Open Quantum Materials Database"}, "ground_state": {"method": "r²SCAN", "program": "dft", "energy_above_hull_meV_per_atom": 51, "band_gap_eV": 0.0, "band_gap_with_spin_orbit_eV": 0.0, "magnetic_order": "none"}, "notes_on_the_results": {"notes": ["When HSE06 is made self-consistent with spin–orbit coupling, there is still no gap."]}, "run_times": {"this_property": ["HSE06 single point with band energies (12 atoms, 128 k-points, bands at 6 k-points): 38 s on 16 vCPUs (AMD EPYC).", "r²SCAN+SOC single point with band energies (12 atoms, 200 k-points, with a search for the band edges over many further k-points): 11 s on 16 vCPUs (AMD EPYC).", "HSE06+SOC single point with band energies (12 atoms, 128 k-points, bands at 2 k-points): 6.1 min on 32 vCPUs (Intel Xeon).", "Together these used 3.5 vCPU-hours."]}}